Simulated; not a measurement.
{"formula": "Ag2AuGaF6", "space_group": "C2/m", "property": "dielectric response", "method": {"name": "r²SCAN perturbation theory, at 0 K", "program": "dft", "known_error": "In our tests against measurements, in r²SCAN, electronic permittivities under 5, in transition metals' compounds, were typically 10% off (4 crystals), and static ones under 20 were 4% off (85, mostly measured at room temperature)."}, "notes": ["The indices and the reflectance, at normal incidence, hold well below the gap and above the vibrations, and the polarisability is by Clausius and Mossotti's relation. A single permittivity is a mean over directions, and the single index and the reflectance follow from the mean electronic permittivity. The principal indices are listed lowest first, and the birefringence is their spread.", "Tensors have x along a and y in the plane of a and b, and a Born tensor is that of the atom at its site's listed position, with a row for each direction of the field. An element's sites are numbered in the structure's order.", "The listed frequencies are harmonic, at Γ and transverse, with each degenerate set given once. Stability away from Γ wasn't calculated.", "The values leave out spin–orbit coupling.", "The remaining notes are on the crystal's structure and ground state.", "r²SCAN puts Cu's and Ag's filled d levels too high, so such a compound's gap is typically 1 to 2 eV too narrow, and can close."], "caution": "Some of these results are doubtful; see the notes after them.", "values": {"static_permittivity": 7.56, "electronic_permittivity": 3.73, "ionic_permittivity": 3.83, "refractive_index": 1.93, "principal_refractive_indices": [1.81, 1.817, 2.149], "birefringence": 0.34, "reflectance_below_the_gap": 0.101, "electronic_polarisability_Å3_per_formula_unit": 15.9, "static_permittivity_tensor": [[6.94, 0, -1.09], [0, 8.04, 0], [-1.09, 0, 7.71]], "electronic_permittivity_tensor": [[3.52, 0, -0.5], [0, 3.27, 0], [-0.5, 0, 4.4]], "born_charges_e": [{"site": "Ag", "mean": 1.39, "tensor": [[1.68, 0, 0.12], [0, 1.19, 0], [0.03, 0, 1.3]]}, {"site": "Au", "mean": 0.99, "tensor": [[1.84, 0, 0.83], [0, 0.72, 0], [0.59, 0, 0.42]]}, {"site": "Ga", "mean": 3.23, "tensor": [[3.71, 0, -0.08], [0, 3.08, 0], [0.32, 0, 2.88]]}, {"site": "F1", "mean": -1.08, "tensor": [[-1.89, 0, -0.03], [0, -0.58, 0], [-0.12, 0, -0.78]]}, {"site": "F2", "mean": -1.21, "tensor": [[-1.29, 0.01, -0.23], [-0.35, -1.25, 0.23], [-0.18, 0.3, -1.09]]}], "infrared_active_frequencies_cm-1": [71, 76, 102, 111, 117, 189, 203, 224, 226, 287, 288, 379, 491, 492, 510], "permittivity_that_each_adds": [0.5, 0.07, 0.59, 0.0, 0.75, 0.02, 0.11, 0.19, 0.0, 0.38, 0.72, 0.08, 0.11, 0.28, 0.04], "other_optical_frequencies_cm-1": [54, 75, 97, 117, 170, 176, 262, 282, 307, 411, 425, 557], "highest_polar_longitudinal_frequency_cm-1": 566}, "structure": {"cell": {"a": 6.992, "b": 8.442, "c": 5.07, "beta": 110.9}, "sites": [["Ag", "4g", 0, 0.1729, 0], ["Au", "2c", 0, 0, 0.5], ["Ga", "2d", 0, 0.5, 0.5], ["F", "4i", 0.3069, 0, 0.6992], ["F", "8j", 0.1534, 0.3425, 0.7432]], "relaxed_in": "r²SCAN", "starting_structure": "a calculated one from the Alexandria database"}, "ground_state": {"method": "r²SCAN", "program": "dft", "energy_above_hull_meV_per_atom": 42, "magnetic_order": "none"}, "notes_on_the_results": {"notes": ["The k-mesh may be coarse for the vibrations. It wasn't refined further, since a small error in their forces would change the static permittivity by under 4%.", "Of the 3.83 that the ions add to the mean permittivity, 0.75 comes from the vibration at 117 cm⁻¹ (kinetic energy 45% Ag, 37% F and 12% Ga), 0.72 from that at 288 cm⁻¹ (75% F and 19% Ga) and 0.59 from that at 102 cm⁻¹ (48% F, 28% Au and 21% Ga). The lowest vibration that adds 0.1 or more is at 71 cm⁻¹ (56% Ag and 36% Au), and adds 0.50. The polar vibrations' mean frequency, weighted by what each adds and taken over inverse squares, is 125 cm⁻¹.", "The lowest optical vibration's kinetic energy is 77% Ag and 23% F, and the highest one's 100% F.", "The structure's symmetry forbids piezoelectricity."]}, "run_times": {"this_property": ["r²SCAN DFPT Γ-point phonons, permittivity and Born charges with their ground state (10 atoms, 96 k-points, further k-points of its own for the field's response): 46 s on 16 vCPUs (AMD EPYC)."]}}